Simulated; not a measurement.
{"material": "amorphous SiO₂/largely crystalline HfO₂ with an oxide layer of 50% Ga and 50% V", "family": "dipole layers between amorphous silica and largely crystalline hafnia", "design": {"dopant": "V", "codopant": "Ga", "share": 50}, "added_cations_1e14_per_cm2": {"Ga": 3.63, "V": 3.63}, "method": "Learned potentials made this structure. NEP89 quenched the two films, and PET-MAD relaxed them, and then, with every mass set to 25 u, melted the middle of the stack at 5000 K, held it at 3200 K for 4.5 ps, cooled it to 1400 K in 9 ps and then to 100 K, and relaxed it. r²SCAN at 500 eV (PAW, Γ point, dipole correction) then relaxed it for up to 12 steps, towards 0.12 eV/Å. Atoms tagged 0 stayed where the potentials put them, and those tagged 2 moved as one body. The undoped stacks' and crystalline oxides' values were calculated beforehand in the DFT code, with the same PAW files. A threshold shift is the vacuum step of a blank, which is the same stack with a layer of HfO₂, less this stack's.", "check_against_measurements": "This method missed its check: for six elements, differences between mean shifts were 0.32 V off, where 0.25 was allowed and predicting no change gives 0.44. That supports a large change's direction, and not its size. The other quantities are unchecked. No measured shift was compared for Ga. No measured shift was compared for V.", "limits": "There is no silicon channel, gate metal or fixed charge, and the layer was put at the interface by hand. The potentials have no explicit long-range electrostatics. PET-MAD's energies favour large dipoles more than r²SCAN's do, so it probably exaggerates differences between layers. The slab's free faces can set its gap. The melt's height is fixed by an assumed volume for each oxide, which the added thickness mostly repeats.", "note": "This is one small glass. Its step scatters from glass to glass by 0.6 to 1.2 V, depending on the layer, so only the mean of many is a prediction. A state's shares are as the DFT code divides it among the atoms, and another division would give other shares.", "zero_of_the_shifts": "The blank only adds HfO₂ to HfO₂, which should shift nothing, yet its vacuum step lies 0.26 ± 0.05 V from that of the stack with no layer, for an unknown cause. So the zero of these shifts is unsure by about that much, and those from the blank were mostly more negative than the measured ones. This layer's mean shift is negative from the blank and positive from the stack with no layer, so the calculation doesn't show which way it moves a threshold.", "threshold_shift_of_all_cells_V": {"mean": -0.063, "standard_error": 0.073, "cells": 124, "mean_from_the_stack_with_no_layer": 0.216}, "r2SCAN": {"vacuum_step_hafnia_less_silica_eV": -2.596, "slab_gap_eV": 2.421, "highest_filled_state_shares": {"Si": 0.02, "O": 0.96, "Hf": 0.0, "Ga": 0.02, "V": 0.0}, "lowest_empty_state_shares": {"Si": 0.0, "O": 0.26, "Hf": 0.02, "Ga": 0.03, "V": 0.68}, "threshold_shift_V": 1.223, "largest_force_left_eV_per_angstrom": 0.109, "dopants": {"Ga": {"effective_coordination_number": 3.93, "oxygen_bond_angstrom": 1.855, "share_of_its_oxygens_on_Si": 0.33, "share_of_its_oxygens_on_Hf": 0.47}, "V": {"effective_coordination_number": 3.81, "oxygen_bond_angstrom": 1.718, "share_of_its_oxygens_on_Si": 0.12, "share_of_its_oxygens_on_Hf": 0.56}}, "Si_O_Si_bridges": 43, "oxygens_on_one_Si": 10, "O_O_bonds": 0}, "structure_from_the_learned_potentials": {"cell_angstrom": [10.5, 10.5, 29.0], "elements": "Si Si Si O Si O Si O O O O Si Si Si Si O O Si O Si Si O O Si O Si O O Si O O Si O Si O Si Si O Si Si Si O O O O O O O O Si O O O O Si O O O O O O O O O O O O O O O O O O Hf Hf O O O O O O O O O Hf O O O O O O O O Hf O O O Hf O Hf O O Hf O Hf Hf Hf O O O Hf O O Hf Hf O O Hf O O Hf Hf O O O Hf Hf O O Hf Hf O Hf O O O O Hf Hf O O Hf O O Ga O V V O O O V O O O Ga O O O O O V Ga O O O Ga O", "tags": "101111000111011101011101101001101000010001110000010101001001000001010111211112112111222122212111221211221122222222112222112121111211212112121221111111111111111111111111", "positions_angstrom": [[2.792, 6.578, 11.402], [4.583, 10.281, 6.047], [5.624, 6.226, 11.046], [10.372, 0.37, 11.665], [6.607, 8.847, 12.143], [8.257, 3.918, 10.024], [7.96, 3.932, 8.433], [3.571, 0.845, 5.289], [2.392, 4.998, 7.551], [4.646, 4.868, 16.318], [5.768, 6.865, 9.564], [3.388, 9.293, 15.948], [2.43, 1.911, 5.806], [1.069, 1.089, 12.436], [4.595, 3.252, 10.331], [3.096, 0.642, 9.794], [4.439, 0.126, 7.65], [1.709, 3.924, 11.168], [9.932, 1.533, 7.305], [9.33, 4.839, 10.815], [9.292, 10.069, 10.755], [4.3, 6.518, 11.926], [4.771, 2.489, 8.828], [2.099, 9.039, 13.186], [5.518, 4.58, 10.719], [3.667, 1.329, 8.452], [2.961, 6.553, 9.777], [2.744, 3.464, 5.378], [8.448, 7.494, 6.604], [0.718, 0.772, 16.368], [2.125, 7.928, 12.028], [3.612, 7.319, 6.334], [1.956, 5.31, 11.996], [7.721, 10.218, 5.866], [0.664, 5.128, 5.685], [2.115, 6.365, 8.383], [6.062, 6.389, 8.073], [6.832, 4.895, 13.954], [2.249, 4.91, 5.926], [8.604, 1.15, 8.159], [9.87, 1.815, 5.702], [3.019, 3.742, 10.243], [10.082, 8.781, 10.147], [9.045, 6.354, 10.265], [9.361, 3.34, 5.364], [0.924, 1.578, 5.237], [7.606, 2.42, 7.974], [9.434, 7.773, 7.882], [8.337, 8.736, 5.564], [9.902, 7.386, 9.357], [4.711, 6.505, 7.212], [1.571, 2.53, 11.977], [7.852, 10.403, 7.478], [7.959, 9.552, 11.495], [9.651, 4.77, 6.108], [9.295, 4.494, 7.68], [0.667, 6.476, 9.022], [6.132, 10.405, 5.52], [3.072, 6.178, 5.278], [3.12, 8.838, 14.395], [4.128, 8.732, 5.748], [7.008, 7.414, 7.298], [8.808, 6.131, 5.774], [6.715, 4.896, 8.062], [2.352, 7.602, 7.344], [7.431, 8.883, 16.588], [8.712, 0.802, 5.122], [8.857, 6.252, 15.134], [2.51, 1.845, 7.433], [8.928, 0.705, 9.657], [4.828, 8.679, 16.295], [0.271, 4.166, 10.463], [8.693, 1.586, 23.804], [3.367, 6.977, 19.768], [8.62, 10.302, 19.774], [8.891, 10.486, 14.803], [5.022, 10.381, 18.307], [8.663, 3.337, 21.85], [2.493, 3.478, 14.771], [9.857, 1.699, 20.18], [1.008, 8.572, 23.878], [4.688, 8.549, 20.207], [2.23, 8.778, 16.984], [7.145, 4.978, 19.758], [4.817, 5.075, 22.334], [8.696, 8.579, 23.814], [8.66, 10.326, 21.858], [4.707, 6.809, 18.278], [5.937, 3.328, 22.038], [3.447, 1.579, 23.816], [8.666, 6.837, 21.849], [4.468, 1.57, 20.341], [0.693, 6.831, 22.049], [3.473, 3.122, 19.571], [8.663, 1.562, 17.071], [4.202, 5.014, 20.017], [3.449, 8.57, 23.804], [7.407, 6.828, 23.43], [10.124, 8.741, 16.332], [10.073, 5.083, 22.335], [9.344, 3.611, 18.412], [3.467, 0.429, 16.03], [7.402, 3.332, 23.43], [3.414, 6.808, 21.856], [8.472, 6.791, 19.68], [3.577, 10.304, 19.778], [10.073, 8.578, 22.347], [3.408, 10.332, 21.859], [3.408, 3.319, 21.85], [3.447, 5.066, 23.81], [10.074, 1.58, 22.342], [1.006, 1.581, 23.873], [1.004, 5.081, 23.868], [7.404, 10.33, 23.438], [5.908, 8.438, 17.95], [9.846, 5.298, 20.184], [0.685, 3.33, 22.052], [2.158, 10.326, 23.448], [6.258, 8.576, 23.862], [0.686, 10.328, 22.064], [4.874, 1.419, 17.028], [5.844, 5.046, 18.086], [6.252, 5.079, 23.86], [5.261, 9.521, 11.508], [8.694, 5.087, 23.801], [0.471, 4.997, 18.344], [8.099, 3.148, 19.902], [6.26, 1.023, 15.793], [7.35, 1.363, 19.657], [2.156, 6.822, 23.441], [0.74, 8.448, 18.322], [1.575, 6.556, 19.042], [4.816, 1.58, 22.34], [7.219, 6.67, 17.816], [6.254, 1.585, 23.863], [10.254, 10.279, 18.555], [1.92, 5.328, 16.833], [4.825, 8.574, 22.338], [0.461, 1.734, 18.362], [5.932, 10.329, 22.054], [7.279, 3.952, 16.996], [2.157, 3.326, 23.439], [5.939, 6.825, 22.039], [3.132, 2.889, 17.272], [7.058, 10.027, 15.16], [1.481, 3.558, 19.24], [8.397, 4.942, 14.06], [8.727, 3.12, 16.63], [4.816, 2.122, 11.474], [6.63, 9.08, 13.726], [5.23, 3.096, 18.411], [3.069, 4.26, 16.209], [2.402, 0.035, 12.444], [2.266, 1.154, 19.034], [7.412, 8.717, 19.432], [8.578, 7.412, 16.508], [9.756, 6.842, 17.979], [2.196, 8.831, 19.705], [0.586, 1.279, 13.965], [8.924, 3.412, 14.88], [0.622, 9.174, 13.86], [10.411, 10.06, 15.251], [4.186, 0.427, 11.232], [0.273, 3.256, 16.72], [9.119, 4.874, 12.421], [6.685, 7.204, 11.852], [1.138, 2.351, 15.311], [9.837, 8.401, 20.191]]}, "structure_after_r2SCAN": {"cell_angstrom": [10.5, 10.5, 29.0], "elements": "Si Si Si O Si O Si O O O O Si Si Si Si O O Si O Si Si O O Si O Si O O Si O O Si O Si O Si Si O Si Si Si O O O O O O O O Si O O O O Si O O O O O O O O O O O O O O O O O O Hf Hf O O O O O O O O O Hf O O O O O O O O Hf O O O Hf O Hf O O Hf O Hf Hf Hf O O O Hf O O Hf Hf O O Hf O O Hf Hf O O O Hf Hf O O Hf Hf O Hf O O O O Hf Hf O O Hf O O Ga O V V O O O V O O O Ga O O O O O V Ga O O O Ga O", "tags": "101111000111011101011101101001101000010001110000010101001001000001010111211112112111222122212111221211221122222222112222112121111211212112121221111111111111111111111111", "positions_angstrom": [[2.827, 6.484, 11.365], [4.583, 10.281, 6.047], [5.642, 6.154, 11.035], [10.374, 0.3, 11.688], [6.63, 8.759, 12.109], [8.272, 3.893, 10.02], [7.96, 3.932, 8.433], [3.571, 0.845, 5.289], [2.392, 4.998, 7.551], [4.95, 4.519, 16.253], [5.756, 6.836, 9.571], [3.573, 9.03, 15.853], [2.43, 1.911, 5.806], [1.107, 0.995, 12.408], [4.634, 3.199, 10.344], [3.109, 0.632, 9.798], [4.439, 0.126, 7.65], [1.717, 3.854, 11.16], [9.932, 1.533, 7.305], [9.385, 4.787, 10.775], [9.289, 10.045, 10.74], [4.319, 6.4, 11.934], [4.771, 2.489, 8.828], [2.239, 8.938, 13.107], [5.565, 4.518, 10.715], [3.667, 1.329, 8.452], [3.004, 6.461, 9.752], [2.744, 3.464, 5.378], [8.448, 7.494, 6.604], [0.972, 0.485, 16.342], [2.19, 7.87, 11.924], [3.612, 7.319, 6.334], [1.946, 5.252, 11.977], [7.721, 10.218, 5.866], [0.664, 5.128, 5.685], [2.115, 6.365, 8.383], [6.062, 6.389, 8.073], [6.962, 4.655, 13.903], [2.249, 4.91, 5.926], [8.604, 1.15, 8.159], [9.87, 1.815, 5.702], [3.054, 3.666, 10.292], [10.083, 8.767, 10.139], [9.086, 6.314, 10.276], [9.361, 3.34, 5.364], [0.924, 1.578, 5.237], [7.606, 2.42, 7.974], [9.434, 7.773, 7.882], [8.337, 8.736, 5.564], [9.901, 7.374, 9.353], [4.711, 6.505, 7.212], [1.538, 2.477, 12.002], [7.852, 10.403, 7.478], [7.956, 9.506, 11.466], [9.651, 4.77, 6.108], [9.295, 4.494, 7.68], [0.69, 6.496, 9.05], [6.132, 10.405, 5.52], [3.072, 6.178, 5.278], [3.302, 8.68, 14.272], [4.128, 8.732, 5.748], [7.008, 7.414, 7.298], [8.808, 6.131, 5.774], [6.715, 4.896, 8.062], [2.352, 7.602, 7.344], [7.598, 8.613, 16.536], [8.712, 0.802, 5.122], [9.013, 5.992, 15.085], [2.51, 1.845, 7.433], [8.933, 0.7, 9.662], [4.984, 8.365, 16.241], [0.316, 4.107, 10.39], [8.892, 1.243, 23.731], [3.574, 6.647, 19.693], [8.841, 9.966, 19.696], [9.053, 10.224, 14.748], [5.235, 10.066, 18.24], [8.862, 2.993, 21.776], [2.808, 3.135, 14.709], [10.07, 1.362, 20.125], [1.208, 8.229, 23.804], [4.896, 8.22, 20.13], [2.397, 8.488, 16.856], [7.386, 4.659, 19.698], [5.017, 4.731, 22.261], [8.896, 8.235, 23.74], [8.86, 9.982, 21.784], [4.917, 6.47, 18.214], [6.137, 2.984, 21.964], [3.647, 1.235, 23.743], [8.865, 6.493, 21.775], [4.681, 1.237, 20.274], [0.892, 6.487, 21.975], [3.694, 2.806, 19.519], [8.968, 1.24, 16.981], [4.418, 4.692, 19.989], [3.648, 8.226, 23.731], [7.606, 6.484, 23.357], [10.274, 8.483, 16.289], [10.272, 4.739, 22.262], [9.637, 3.24, 18.363], [3.691, 0.161, 15.984], [7.601, 2.988, 23.357], [3.613, 6.464, 21.783], [8.692, 6.46, 19.604], [3.787, 9.986, 19.7], [10.272, 8.234, 22.274], [3.607, 9.988, 21.786], [3.608, 2.975, 21.777], [3.646, 4.722, 23.737], [10.273, 1.236, 22.269], [1.206, 1.237, 23.799], [1.203, 4.737, 23.795], [7.604, 9.986, 23.365], [6.083, 8.123, 17.879], [10.066, 4.963, 20.106], [0.885, 2.986, 21.978], [2.357, 9.982, 23.374], [6.457, 8.232, 23.788], [0.886, 9.984, 21.991], [5.093, 1.135, 16.995], [6.087, 4.725, 18.023], [6.451, 4.735, 23.786], [5.265, 9.428, 11.503], [8.893, 4.743, 23.728], [0.711, 4.677, 18.252], [8.334, 2.819, 19.812], [6.497, 0.809, 15.783], [7.588, 1.035, 19.569], [2.356, 6.478, 23.368], [0.955, 8.13, 18.224], [1.783, 6.238, 18.97], [5.016, 1.236, 22.266], [7.43, 6.373, 17.74], [6.454, 1.241, 23.79], [10.493, 9.961, 18.515], [2.215, 5.019, 16.777], [5.024, 8.23, 22.264], [0.672, 1.428, 18.297], [6.132, 9.985, 21.98], [7.564, 3.628, 17.031], [2.356, 2.982, 23.365], [6.138, 6.481, 21.966], [3.371, 2.607, 17.23], [7.231, 9.791, 15.132], [1.714, 3.251, 19.166], [8.528, 4.698, 14.017], [8.997, 2.81, 16.551], [4.884, 2.05, 11.464], [6.669, 8.95, 13.696], [5.463, 2.791, 18.393], [3.355, 3.958, 16.135], [2.456, -0.041, 12.402], [2.49, 0.845, 18.966], [7.63, 8.386, 19.365], [8.767, 7.152, 16.456], [9.97, 6.513, 17.888], [2.425, 8.504, 19.587], [0.699, 1.087, 13.973], [9.053, 3.15, 14.815], [0.782, 8.986, 13.841], [10.57, 9.825, 15.222], [4.246, 0.369, 11.19], [0.508, 2.997, 16.613], [9.242, 4.747, 12.395], [6.711, 7.118, 11.836], [1.454, 2.043, 15.295], [10.054, 8.066, 20.127]]}, "run_times": ["melt and quench of 2 cells with the learned potential PET-MAD, 64 runs (168 atoms): 2,579 to 6,578 s each on 4 vCPUs (AMD EPYC, Intel Xeon).", "r²SCAN relaxation, 128 runs (168 atoms): 126 to 1,663 s each on 16 vCPUs (AMD EPYC, Intel Xeon).", "HSE06 single point, 4 runs (168 atoms): 616 to 1,709 s each on 16 vCPUs (AMD EPYC, Intel Xeon)."]}